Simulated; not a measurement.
{"formula": "Mn2O3(OH)", "space_group": "Pmc2_1", "property": "Bader charges", "method": {"name": "r²SCAN+U (U = 1.7 eV on Mn), with Bader's analysis of the density", "program": "our DFT code", "known_error": "In our tests on over 100 crystals, our DFT code's and VASP's mean charges of an element differed by 0.01 e in the median, and by about 0.3 e at most, in perchlorates, where our DFT code's match a calculation with all the electrons."}, "notes": ["Sites are numbered by element in the order of the structure's list, and are given only where an element's atoms differ by 0.05 e or more.", "A Bader charge is not an oxidation state: in a salt it's usually smaller, and in an alloy it also counts how the atoms share the space.", "Our own script averages the atoms' charges, and gives any maximum of the density on a bond between two like atoms of a non-metal or metalloid to those atoms.", "The remaining notes are on the crystal's structure and ground state.", "In our tests on oxides, the gap in r²SCAN with a U missed measured ones by 0.5 eV on average, and was about as often too wide as too narrow.", "r²SCAN+U can choose the wrong magnetic order, or give one to a crystal that really has none."], "values": {"mean_charges_e": {"Mn": 1.94, "O": -1.13, "H": 0.65}, "charges_of_unlike_sites_e": {"Mn1": 1.86, "Mn2": 2.02, "O1": -1.19, "O2": -1.1, "O3": -1.14, "O4": -1.1}, "mean_basin_volumes_Å3": {"Mn": 7.5, "O": 12.2, "H": 1.4}}, "structure": {"cell": {"a": 2.87, "b": 4.472, "c": 10.158}, "sites": [["Mn", "2a", 0, 0.2365, 0], ["Mn", "2b", 0.5, 0.2178, 0.2713], ["O", "2a", 0, 0.0245, 0.697], ["O", "2a", 0, 0.4534, 0.3276], ["O", "2b", 0.5, 0.0219, 0.9205], ["O", "2b", 0.5, 0.4085, 0.1018], ["H", "2a", 0, 0.2357, 0.7276]], "relaxed_in": "r²SCAN+U (U = 1.7 eV on Mn)", "starting_structure": "a calculated one from the Alexandria database"}, "ground_state": {"method": "r²SCAN+U", "program": "our DFT code", "energy_above_hull_meV_per_atom": 6, "magnetic_order": "antiferromagnetic"}, "run_times": {"this_property": ["Our DFT code, r²SCAN+U single point with Bader charges (14 atoms, 294 k-points, spin-polarised): 91 s on 16 vCPUs (Intel Xeon)."]}}